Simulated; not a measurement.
{"formula": "YOF", "space_group": "R-3m", "property": "a dopant's or impurity's charge states, levels and formation energy", "of": {"defect": "interstitial Mn"}, "series": ["Guests between the atoms in YOF (R-3m)", "Mn between the atoms in different crystals"], "results": {"r²SCAN": {"method": {"name": "r²SCAN supercell at one k-point, searched from several starting structures in PBEsol, corrected for its size, and set against HSE06's band edges, with the energies of the states that are stable or nearly so from a larger supercell of 132 atoms", "program": "VASP 6.6.1 for the supercells and the alignment of the band edges, and our DFT code for the host's permittivities, gap in HSE06 and competing phases, with our own scripts for the search, the relaxations and the size correction", "known_error": "As it's run here, against 10 measured levels of interstitials (all in Si or Ge), this method was 0.08 eV off on average, or 7% of the gap (18% at worst), where guessing mid-gap is 27% off. Any that it didn't find in the gap (2) count as at its edge. That passed our mark. The tests of the method as it's run here weren't blind: the calculation, and our rules for which values count, were refined after results on those cases had been seen, though nothing was fitted to them. Formation energies were checked only for 8 interstitial 3d metals in Si, and were 0.43 eV (16%) from measured ones on average, and mostly too low.", "formation_energies": "They are VASP's, all lowered by 0.05 eV, which is our DFT code's difference from it on single points at a charge of +2, each with its own elements. That is because VASP's PAW files here are lighter. At a charge of +4 the shifted energy still lies about 0.18 eV above our DFT code's."}, "values": {"host_band_gap_in_HSE06_eV": 6.64, "stable_charges": [4, 3, 2, 1, 0, -1], "transition_levels": [{"charges": "+4/+3", "above_valence_band_eV": 1.33, "below_conduction_band_eV": 5.31}, {"charges": "+3/+2", "above_valence_band_eV": 1.44, "below_conduction_band_eV": 5.2}, {"charges": "+2/+1", "above_valence_band_eV": 4.36, "below_conduction_band_eV": 2.28}, {"charges": "+1/0", "above_valence_band_eV": 5.23, "below_conduction_band_eV": 1.41}, {"charges": "0/-1", "above_valence_band_eV": 6.19, "below_conduction_band_eV": 0.45}], "formation_energy_with_fermi_level_at_valence_band_top_eV": {"+5": -6.04, "+4": -7.0, "+3": -5.67, "+2": -4.23, "+1": 0.13, "0": 5.36, "-1": 11.55}, "formation_energy_with_fermi_level_in_mid_gap_eV": 2.41, "growth_for_these_energies": {"favours_the_defect": "most", "chemical_potentials_from_elements_at_0_K_eV": {"Mn": 0.0}, "in_equilibrium_with": ["elemental Mn"]}, "unpaired_electrons": {"+4": 3, "+3": 4, "+2": 5, "+1": 4, "0": 3, "-1": 4}, "capture_of_a_carrier": {"charge_before": 1, "captures": "hole", "zero_phonon_line_eV": 4.36, "relaxation_energy_eV": 0.98, "mean_phonon_energy_meV": 55, "huang_rhys_factor": 17.8, "classical_barrier_to_nonradiative_capture_eV": 2.89, "emission_peak_if_radiative_eV": 3.37, "emission_width_at_300_K_eV": 0.62}}, "bader_charges": {"method": "Bader's partition of r²SCAN's density in our DFT code, on VASP's structures and spins, in units of e. They are usually much smaller than formal charges.", "doubt": "For this defect, or for many in silicon, our DFT code warned of the partition, or left some electrons in basins without a nucleus. So all these charges may be far off.", "by_the_cell's_charge": {"+4": {"guest": 1.84, "nearest_neighbours": [{"element": "O", "count": 6, "mean_charge": -1.29, "in_the_perfect_crystal": -1.44}]}, "+3": {"guest": 1.62, "nearest_neighbours": [{"element": "O", "count": 4, "mean_charge": -1.33, "in_the_perfect_crystal": -1.44}]}, "+2": {"guest": 1.49, "nearest_neighbours": [{"element": "O", "count": 2, "mean_charge": -1.42, "in_the_perfect_crystal": -1.44}, {"element": "F", "count": 6, "mean_charge": -0.85, "in_the_perfect_crystal": -0.85}]}, "+1": {"guest": 1.01, "nearest_neighbours": [{"element": "O", "count": 2, "mean_charge": -1.44, "in_the_perfect_crystal": -1.44}, {"element": "F", "count": 6, "mean_charge": -0.85, "in_the_perfect_crystal": -0.85}]}, "0": {"guest": 0.62, "nearest_neighbours": [{"element": "Y", "count": 6, "mean_charge": 2.19, "in_the_perfect_crystal": 2.29}, {"element": "O", "count": 6, "mean_charge": -1.43, "in_the_perfect_crystal": -1.44}, {"element": "F", "count": 2, "mean_charge": -0.85, "in_the_perfect_crystal": -0.85}]}, "−1": {"guest": 0.61, "nearest_neighbours": [{"element": "Y", "count": 6, "mean_charge": 2.16, "in_the_perfect_crystal": 2.29}, {"element": "O", "count": 6, "mean_charge": -1.44, "in_the_perfect_crystal": -1.44}, {"element": "F", "count": 2, "mean_charge": -0.85, "in_the_perfect_crystal": -0.85}]}}}, "second_code": {"method": "Our DFT code repeated the stable states in r²SCAN as single points on VASP's structures and spins, with its own PAW files and its own energies of the elements. It then searched each for a lower electronic state, with the spin free and the atoms held. The structures, the band edges, any change in a larger supercell and any hydrogen-like estimate are taken from the first calculation, so those aren't checked.", "levels_above_valence_band": {"(+4/+3)": {"VASP_eV": 1.33, "dft_eV": 1.42, "difference_as_percent_of_the_gap": 1.3}, "(+3/+2)": {"VASP_eV": 1.44, "dft_eV": 1.53, "difference_as_percent_of_the_gap": 1.4}, "(+2/+1)": {"VASP_eV": 4.36, "dft_eV": 4.35, "difference_as_percent_of_the_gap": -0.2}, "(+1/0)": {"VASP_eV": 5.23, "dft_eV": 5.22, "difference_as_percent_of_the_gap": -0.2}, "(0/−1)": {"VASP_eV": 6.19, "dft_eV": 6.17, "difference_as_percent_of_the_gap": -0.2}}, "formation_energy_from_the_elements_in_mid_gap": {"VASP_eV": 2.46, "dft_eV": 2.41, "difference_as_percent": -2.1}, "search_by_charge": {"+4": "It found no state more than 0.05 eV lower.", "+3": "It found no state more than 0.05 eV lower.", "+2": "It found no state more than 0.05 eV lower.", "+1": "It found no state more than 0.05 eV lower.", "0": "It found no state more than 0.05 eV lower.", "−1": "It found no state more than 0.05 eV lower."}}}, "HSE06": {"method": {"name": "HSE06 supercell at one k-point, with the atoms relaxed from where r²SCAN left them after a search in PBEsol, and also from where the other hybrid did, and corrected for its size, with r²SCAN's changes of energy in a larger supercell of 132 atoms", "program": "Our DFT code, after the semilocal runs in VASP 6.6.1, with our own scripts for the search, the relaxations and the size correction", "known_error": "As it's run here, against 9 measured levels of interstitials (all in Si or Ge), this method was 0.13 eV off on average, or 12% of the gap (28% at worst), where guessing mid-gap is 26% off. Any that it didn't find in the gap (2) count as at its edge. That missed our pass mark, since it lacked over a fifth of the levels. It gave no value for 1 more. The tests of the method as it's run here weren't blind: the calculation, and our rules for which values count, were refined after results on those cases had been seen, though nothing was fitted to them."}, "values": {"host_band_gap_eV": 6.64, "stable_charges": [4, 3, 2, 1, 0, -1], "transition_levels": [{"charges": "+4/+3", "above_valence_band_eV": 1.09, "below_conduction_band_eV": 5.55}, {"charges": "+3/+2", "above_valence_band_eV": 1.25, "below_conduction_band_eV": 5.39}, {"charges": "+2/+1", "above_valence_band_eV": 4.6, "below_conduction_band_eV": 2.04}, {"charges": "+1/0", "above_valence_band_eV": 5.66, "below_conduction_band_eV": 0.98}, {"charges": "0/-1", "above_valence_band_eV": 6.27, "below_conduction_band_eV": 0.37}], "capture_of_a_carrier": {"charge_before": 1, "captures": "hole", "zero_phonon_line_eV": 4.6, "relaxation_energy_eV": 1.19, "mean_phonon_energy_meV": 55, "huang_rhys_factor": 21.6, "classical_barrier_to_nonradiative_capture_eV": 2.43, "emission_peak_if_radiative_eV": 3.4, "emission_width_at_300_K_eV": 0.68}}}, "DD-RSH-CAM": {"method": {"name": "DD-RSH-CAM supercell at one k-point, with the atoms relaxed from where r²SCAN left them after a search in PBEsol, and corrected for its size, with r²SCAN's changes of energy in a larger supercell of 132 atoms", "program": "Our DFT code, after the semilocal runs in VASP 6.6.1, with our own scripts for the search, the relaxations and the size correction", "known_error": "As it's run here, against 9 measured levels of interstitials (all in Si or Ge), this method was 0.23 eV off on average, or 20% of the gap (54% at worst), and mostly too high, where guessing mid-gap is 26% off. Any that it didn't find in the gap (2) count as at its edge. That missed our pass mark, since it lacked over a fifth of the levels. It gave no value for 1 more. The tests of the method as it's run here weren't blind: the calculation, and our rules for which values count, were refined after results on those cases had been seen, though nothing was fitted to them."}, "values": {"host_band_gap_eV": 8.52, "stable_charges": [5, 4, 3, 2, 1, -1], "transition_levels": [{"charges": "+5/+4", "above_valence_band_eV": 0.65, "below_conduction_band_eV": 7.87}, {"charges": "+4/+3", "above_valence_band_eV": 1.57, "below_conduction_band_eV": 6.95}, {"charges": "+3/+2", "above_valence_band_eV": 1.81, "below_conduction_band_eV": 6.71}, {"charges": "+2/+1", "above_valence_band_eV": 6.79, "below_conduction_band_eV": 1.74}, {"charges": "+1/-1", "above_valence_band_eV": 7.65, "below_conduction_band_eV": 0.87}], "capture_of_a_carrier": {"charge_before": 3, "captures": "electron", "zero_phonon_line_eV": 6.71, "relaxation_energy_eV": 3.17, "mean_phonon_energy_meV": null, "huang_rhys_factor": null, "classical_barrier_to_nonradiative_capture_eV": null, "emission_peak_if_radiative_eV": 3.54, "emission_width_at_300_K_eV": null}}}}, "agreement": "The functionals r²SCAN, HSE06 and DD-RSH-CAM agree that this defect can turn positive (a donor level) or negative (an acceptor level), but not on its charges: in r²SCAN and HSE06 it is stable at a charge of +4, +3, +2, +1, 0 and −1; in DD-RSH-CAM at +5, +4, +3, +2, +1 and −1. A level counts here however deep it is, and needn't dope the crystal. Of the levels that can be compared, (+2/+1) differs most: r²SCAN, HSE06 and DD-RSH-CAM put it 66%, 69% and 80% of the way up their gaps, and differ by 14% of the gap. These results aren't independent: the hybrids start from r²SCAN's structures and spins, or from each other's, and try no other charge, and r²SCAN takes HSE06's band edges. At a charge of +5 their spins differ, with a net moment of 4 μB in r²SCAN, 4 μB in HSE06 and 2 μB in DD-RSH-CAM.", "formation_energy_from_the_elements_in_mid_gap": {"about": "The guest comes from its element at 0 K, and any atom that it replaces returns to its own, so no compound limits their chemical potentials. The Fermi level is in the middle of HSE06's gap, and each method has its own lowest charge there. The elements have r²SCAN's structures and magnetic orders in each method, but for weak moments and moves worth under 0.05 eV, and any change that r²SCAN found in a larger supercell is added in each. Unless it's noted otherwise, the r²SCAN and rev-vdW-DF2 values are VASP's, shifted by our DFT code's difference from it on single points in r²SCAN. The HSE06 value comes from the same code and supercells as its levels, with no dispersion forces. The rev-vdW-DF2 value comes from single points in VASP on r²SCAN's structures and spins, at each charge within 0.5 eV of the lowest in r²SCAN. HSE06's and rev-vdW-DF2's formation energies haven't been checked against measurements. HSE06's value rests on elemental Mn, and a hybrid is poorly suited to a magnetic metal.", "r²SCAN": {"program": "VASP, shifted towards our DFT code", "charge": 2, "energy_eV": 2.41}, "HSE06": {"program": "our DFT code", "charge": 2, "energy_eV": 1.77, "by_charge_with_fermi_level_at_valence_band_top_eV": {"+4": -7.21, "+3": -6.12, "+2": -4.87, "+1": -0.27, "0": 5.38, "−1": 11.65}}, "rev-vdW-DF2": {"program": "VASP, shifted towards our DFT code", "charge": 2, "energy_eV": 3.46}, "agreement": {"on_the_sign": "they agree", "spread_eV": 1.69, "spread_as_percent_of_the_mean_size": 66}}, "explaining_quantities": {"about": "These are for the first supercell, and the charges that came out stable, except those whose energy is only an estimate. Each functional relaxes from the last one's structure, and stops once it's predicted to gain under 8 meV more (16 in r²SCAN, after its first step), so distances may be a few hundredths of an Å off its own minimum, or still the last one's. One k-point can split bonds that should be equal, by as much as 6% for a soft centre in a narrow gap, and so a splitting of that size doesn't show a real distortion. A guest's move off its site may be false too. Orbitals are Kohn–Sham ones at the supercell's one k-point, which misses the band edges, and count from that functional's own valence-band top with no correction for the cell's charge, so they aren't transition levels. The nearest atoms needn't all be bonded.", "host_band_edges_on_r²SCAN's_structure_with_the_mean_potentials_aligned": {"r²SCAN": {"valence_band_top_eV": 0.0, "conduction_band_bottom_eV": 5.5}, "HSE06": {"valence_band_top_eV": -0.74, "conduction_band_bottom_eV": 5.89}}, "host_static_permittivity_in_r²SCAN_principal_values": [11.8, 12.6, 12.6], "r²SCAN": {"moments_and_shares": "within VASP's atomic spheres", "by_charge": {"+4": {"nearest_atoms_Å": {"O": [1.94, 1.95, 1.96, 1.96, 1.98, 1.99]}, "largest_move_of_a_host_atom_Å": 0.48, "the_cell's_moment_μB": 3, "moment_on_the_guest_μB": 2.85, "highest_filled_orbital": {"eV": -0.18, "percent_on_the_guest": 0}, "lowest_empty_orbital": {"eV": 2.4, "percent_on_the_guest": 57}}, "+3": {"nearest_atoms_Å": {"O": [1.95, 1.95, 1.95, 1.95, 2.39, 2.39]}, "largest_move_of_a_host_atom_Å": 0.43, "the_cell's_moment_μB": 4, "moment_on_the_guest_μB": 3.6, "highest_filled_orbital": {"eV": 0.72, "percent_on_the_guest": 46}, "lowest_empty_orbital": {"eV": 2.91, "percent_on_the_guest": 59}}, "+2": {"nearest_atoms_Å": {"O": [2.05, 2.06], "F": [2.26, 2.28, 2.28, 2.29, 2.29, 2.3]}, "largest_move_of_a_host_atom_Å": 0.25, "the_cell's_moment_μB": 5, "moment_on_the_guest_μB": 4.48, "highest_filled_orbital": {"eV": 1.07, "percent_on_the_guest": 63}, "lowest_empty_orbital": {"eV": 3.86, "percent_on_the_guest": 77}}, "+1": {"nearest_atoms_Å": {"O": [2.1, 2.11], "F": [2.31, 2.33, 2.33, 2.33, 2.34, 2.36]}, "largest_move_of_a_host_atom_Å": 0.19, "the_cell's_moment_μB": 4, "moment_on_the_guest_μB": 3.76, "highest_filled_orbital": {"eV": 4.03, "percent_on_the_guest": 72}, "lowest_empty_orbital": {"eV": 4.67, "percent_on_the_guest": 60}}, "0": {"no_atom_moved_in_this_functional": true, "nearest_atoms_Å": {"O": [2.31, 2.31, 2.31, 2.31, 2.31, 2.31], "F": [2.55, 2.55], "Y": [2.71, 2.71, 2.71, 2.71]}, "largest_move_of_a_host_atom_Å": 0.11, "the_cell's_moment_μB": 3, "moment_on_the_guest_μB": 3.04, "highest_filled_orbital": {"eV": 4.28, "percent_on_the_guest": 61}, "lowest_empty_orbital": {"eV": 5.56, "percent_on_the_guest": 1}}, "-1": {"nearest_atoms_Å": {"O": [2.29, 2.31, 2.31, 2.31, 2.32, 2.34], "F": [2.54, 2.56], "Y": [2.69, 2.7, 2.71, 2.72]}, "largest_move_of_a_host_atom_Å": 0.13, "the_cell's_moment_μB": 4, "moment_on_the_guest_μB": 3.05, "highest_filled_orbital": {"eV": 4.53, "percent_on_the_guest": 2}, "lowest_empty_orbital": {"eV": 5.36, "percent_on_the_guest": 1}}}}, "HSE06": {"moments_and_shares": "Hirshfeld's and Voronoi's, in our DFT code", "by_charge": {"+4": {"nearest_atoms_Å": {"O": [1.93, 1.93, 1.94, 1.94, 1.97, 1.97]}, "largest_move_of_a_host_atom_Å": 0.49, "the_cell's_moment_μB": 3, "moment_on_the_guest_μB": 2.88, "highest_filled_orbital": {"eV": -0.08, "percent_on_the_guest": 1}, "lowest_empty_orbital": {"eV": 3.77, "percent_on_the_guest": 50}}, "+3": {"nearest_atoms_Å": {"O": [1.94, 1.94, 1.94, 1.95, 2.38, 2.38]}, "largest_move_of_a_host_atom_Å": 0.44, "the_cell's_moment_μB": 4, "moment_on_the_guest_μB": 3.58, "highest_filled_orbital": {"eV": 0.46, "percent_on_the_guest": 27}, "lowest_empty_orbital": {"eV": 4.39, "percent_on_the_guest": 54}}, "+2": {"nearest_atoms_Å": {"O": [2.05, 2.06], "F": [2.26, 2.28, 2.28, 2.29, 2.29, 2.29]}, "largest_move_of_a_host_atom_Å": 0.25, "the_cell's_moment_μB": 5, "moment_on_the_guest_μB": 4.46, "highest_filled_orbital": {"eV": 0.74, "percent_on_the_guest": 48}, "lowest_empty_orbital": {"eV": 5.61, "percent_on_the_guest": 56}}, "+1": {"nearest_atoms_Å": {"O": [2.13, 2.13], "F": [2.31, 2.33, 2.33, 2.33, 2.34, 2.36]}, "largest_move_of_a_host_atom_Å": 0.17, "the_cell's_moment_μB": 4, "moment_on_the_guest_μB": 3.69, "highest_filled_orbital": {"eV": 4.19, "percent_on_the_guest": 70}, "lowest_empty_orbital": {"eV": 6.29, "percent_on_the_guest": 30}}, "0": {"nearest_atoms_Å": {"O": [2.32, 2.32, 2.32, 2.32, 2.33, 2.33], "F": [2.54, 2.54], "Y": [2.69, 2.69, 2.69, 2.69]}, "largest_move_of_a_host_atom_Å": 0.1, "the_cell's_moment_μB": 3, "moment_on_the_guest_μB": 2.97, "highest_filled_orbital": {"eV": 4.7, "percent_on_the_guest": 61}, "lowest_empty_orbital": {"eV": 6.68, "percent_on_the_guest": 1}}, "-1": {"nearest_atoms_Å": {"O": [2.3, 2.31, 2.32, 2.32, 2.32, 2.34], "F": [2.53, 2.55], "Y": [2.68, 2.69, 2.7, 2.71]}, "largest_move_of_a_host_atom_Å": 0.12, "the_cell's_moment_μB": 4, "moment_on_the_guest_μB": 3.0, "highest_filled_orbital": {"eV": 5.2, "percent_on_the_guest": 1}, "lowest_empty_orbital": {"eV": 6.53, "percent_on_the_guest": 1}}}}, "DD-RSH-CAM": {"moments_and_shares": "Hirshfeld's and Voronoi's, in our DFT code", "by_charge": {"+5": {"nearest_atoms_Å": {"O": [1.83, 1.87, 1.89, 1.9, 1.94, 2.04]}, "largest_move_of_a_host_atom_Å": 0.61, "the_cell's_moment_μB": 2, "moment_on_the_guest_μB": 3.09, "highest_filled_orbital": {"eV": -0.21, "percent_on_the_guest": 0}, "lowest_empty_orbital": {"eV": 4.7, "percent_on_the_guest": 5}}, "+4": {"nearest_atoms_Å": {"O": [1.92, 1.92, 1.92, 1.92, 1.94, 1.94]}, "largest_move_of_a_host_atom_Å": 0.53, "the_cell's_moment_μB": 3, "moment_on_the_guest_μB": 3.15, "highest_filled_orbital": {"eV": 0.11, "percent_on_the_guest": 2}, "lowest_empty_orbital": {"eV": 5.8, "percent_on_the_guest": 47}}, "+3": {"nearest_atoms_Å": {"O": [1.93, 1.93, 1.93, 1.93, 2.36, 2.37]}, "largest_move_of_a_host_atom_Å": 0.45, "the_cell's_moment_μB": 4, "moment_on_the_guest_μB": 3.73, "highest_filled_orbital": {"eV": 0.18, "percent_on_the_guest": 12}, "lowest_empty_orbital": {"eV": 6.74, "percent_on_the_guest": 54}}, "+2": {"nearest_atoms_Å": {"O": [2.06, 2.07], "F": [2.24, 2.26, 2.26, 2.27, 2.27, 2.27]}, "largest_move_of_a_host_atom_Å": 0.24, "the_cell's_moment_μB": 5, "moment_on_the_guest_μB": 4.56, "highest_filled_orbital": {"eV": 0.19, "percent_on_the_guest": 31}, "lowest_empty_orbital": {"eV": 8.18, "percent_on_the_guest": 16}}, "+1": {"nearest_atoms_Å": {"O": [2.17, 2.17], "F": [2.29, 2.29, 2.31, 2.31, 2.32, 2.32]}, "largest_move_of_a_host_atom_Å": 0.15, "the_cell's_moment_μB": 4, "moment_on_the_guest_μB": 3.88, "highest_filled_orbital": {"eV": 5.46, "percent_on_the_guest": 63}, "lowest_empty_orbital": {"eV": 8.45, "percent_on_the_guest": 7}}, "-1": {"nearest_atoms_Å": {"O": [2.28, 2.29, 2.3, 2.3, 2.31, 2.32], "F": [2.52, 2.53], "Y": [2.7, 2.71, 2.73, 2.73]}, "largest_move_of_a_host_atom_Å": 0.14, "the_cell's_moment_μB": 4, "moment_on_the_guest_μB": 3.51, "highest_filled_orbital": {"eV": 6.28, "percent_on_the_guest": 43}, "lowest_empty_orbital": {"eV": 8.32, "percent_on_the_guest": 1}}}}}, "structure": {"host": {"relaxed_in": "r²SCAN", "relaxed_by": "our DFT code", "cell": {"a": 3.796, "c": 18.899}, "sites": [["Y", "6c", 0, 0, 0.2415], ["O", "6c", 0, 0, 0.1213], ["F", "6c", 0, 0, 0.3695]], "starting_structure": "a measured one from the Crystallography Open Database"}, "defect_in_r²SCAN": {"supercell_vectors_Å": [[7.592, -6.575, 0.0], [-7.592, -2.192, 6.3], [-1.898, -7.671, -6.3]], "the_16_nearest_atoms_from_the_guest_by_charge_Å": {"+4": [["O", -0.01, -1.71, -0.92], ["O", 0.01, 1.71, 0.92], ["O", -1.5, -0.88, 0.9], ["O", 1.5, 0.88, -0.9], ["O", -1.55, 0.9, -0.84], ["O", 1.55, -0.9, 0.84], ["F", -0.09, 0.09, -2.78], ["F", 0.1, -0.09, 2.78], ["Y", 2.01, -1.16, -1.65], ["Y", -2.01, 1.16, 1.65], ["Y", 2.01, 1.13, 1.7], ["Y", -2.01, -1.13, -1.7], ["Y", 0.01, -2.31, 1.72], ["Y", -0.01, 2.31, -1.72], ["O", 0.0, 4.28, -0.8], ["O", 0.0, -4.28, 0.8]], "+3": [["O", 1.56, 0.84, -0.82], ["O", -1.56, -0.84, 0.82], ["O", 0.04, -1.77, -0.82], ["O", -0.04, 1.77, 0.82], ["O", -1.89, 1.11, -0.94], ["O", 1.9, -1.11, 0.94], ["F", -0.13, 0.09, -2.67], ["F", 0.14, -0.09, 2.67], ["Y", -2.02, -1.07, -1.62], ["Y", 2.03, 1.07, 1.62], ["Y", -0.07, 2.29, -1.64], ["Y", 0.08, -2.3, 1.64], ["Y", -2.07, 1.21, 1.57], ["Y", 2.07, -1.21, -1.57], ["O", 0.01, 4.31, -0.8], ["O", 0.0, -4.31, 0.8]], "+2": [["O", 0.0, 0.01, 2.05], ["O", 0.01, -0.01, -2.05], ["F", -1.88, 1.08, -0.63], ["F", 1.9, 1.09, -0.62], ["F", -1.89, -1.11, 0.63], ["F", 0.0, 2.2, 0.62], ["F", 0.01, -2.21, -0.63], ["F", 1.91, -1.1, 0.64], ["Y", 0.0, 2.33, -1.82], ["Y", 2.02, 1.16, 1.82], ["Y", -2.02, -1.18, -1.82], ["Y", -2.03, 1.17, 1.81], ["Y", 0.01, -2.34, 1.82], ["Y", 2.03, -1.19, -1.8], ["O", -1.91, 3.29, -2.3], ["O", -3.8, -0.01, -2.3]], "+1": [["O", -0.02, 0.0, -2.1], ["O", 0.02, 0.03, 2.11], ["F", -1.94, -1.1, 0.63], ["F", 1.93, -1.12, 0.66], ["F", -0.01, -2.23, -0.66], ["F", 1.94, 1.12, -0.63], ["F", -1.93, 1.15, -0.66], ["F", 0.01, 2.27, 0.67], ["Y", 1.98, -1.13, -1.76], ["Y", 0.01, -2.27, 1.78], ["Y", -1.98, 1.16, 1.76], ["Y", -0.01, 2.3, -1.77], ["Y", -2.01, -1.15, -1.8], ["Y", 2.0, 1.18, 1.8], ["O", -1.91, -3.28, 2.29], ["O", 1.91, -3.29, -2.3]], "0": [["O", 0.0, -2.14, -0.86], ["O", 0.0, 2.15, 0.86], ["O", 1.86, -1.07, 0.85], ["O", 1.86, 1.07, -0.85], ["O", -1.86, 1.07, -0.85], ["O", -1.86, -1.07, 0.85], ["F", 0.0, 0.0, -2.55], ["F", 0.0, 0.0, 2.55], ["Y", 0.0, -2.26, 1.49], ["Y", 1.96, 1.13, 1.5], ["Y", 0.0, 2.26, -1.49], ["Y", -1.96, -1.13, -1.5], ["Y", 1.96, -1.13, -1.49], ["Y", -1.96, 1.14, 1.49], ["F", -0.01, -2.21, 3.86], ["F", 0.01, 2.21, -3.85]], "-1": [["O", 1.87, 1.0, -0.87], ["O", -0.06, 2.12, 0.9], ["O", 0.01, -2.15, -0.85], ["O", -1.86, 1.08, -0.85], ["O", -1.86, -1.07, 0.87], ["O", 1.89, -1.07, 0.87], ["F", 0.0, 0.0, -2.54], ["F", 0.01, 0.01, 2.56], ["Y", -1.94, -1.12, -1.49], ["Y", 0.02, -2.24, 1.51], ["Y", 0.07, 2.3, -1.43], ["Y", 1.96, 1.2, 1.46], ["Y", 1.97, -1.15, -1.49], ["Y", -1.97, 1.13, 1.51], ["F", 0.02, 2.23, -3.83], ["F", -1.91, -1.11, -3.84]]}}}, "notes": {"on all the methods": ["Charges from +5 to −1 were calculated, in a supercell of 66 atoms whose images lie 10.0 Å apart. There, at one mean-value k-point, away from Γ, VASP relaxed 223 defect structures with PBEsol, and then, with r²SCAN, the best at each charge that the defect held. A relaxation stops, often at its first step in the second functional, once it is predicted to gain under 4 meV more in the first or 8 meV in the second (16 after its first step), and that gain is counted. One that runs out of steps may have up to 50 meV left. The size correction (after Kumagai and Oba) uses a static permittivity of 11.8 to 12.6 by axis. Of the structures in PBEsol, 156 began from random places, at charges of +5, +4, +3, +2, +1, 0 and −1, and 18 of these came to no usable end. An earlier best structure at each such charge was also relaxed further in PBEsol, towards a tolerance of 0.2 meV. Where PBEsol left other forms near the best there, the lowest few were relaxed in r²SCAN too. Last, twelve in PBEsol began from the best structure of a nearby charge. That stage, with its finds carried to nearby charges, lowered the first supercell's own state by 0.61 eV at +2 and 0.30 eV at +1. Since the first supercell's size can decide between close structures, two more of them, at charges of 0 and −1, were relaxed in r²SCAN in a larger one too. No clearly lower state came of that.", "Only its likeliest places and some random ones were calculated, so a lower one may have been missed.", "A guest that takes a host atom's site, and leaves that atom between the others, can count as this defect too, but the search often misses such forms. The values aren't compared with those of the two as separate defects, which may cost less.", "Only the nearest neighbours are listed, so longer bonds may be left out.", "Every value leaves out spin–orbit coupling, which in r²SCAN hardly changes the host's gap.", "The host was relaxed with its symmetry kept. On a coarser k-mesh that both codes took, VASP's gap with the supercell's PAW files differs from our DFT code's in HSE06 by −0.002 eV (+0.0%), and in DD-RSH-CAM by +0.013 eV (+0.2%).", "DD-RSH-CAM's share of exact exchange comes from the electronic permittivity in r²SCAN, and wasn't made self-consistent. Fitted to the screening in the random-phase approximation on r²SCAN's bands, its inverse range is 1.47 Å⁻¹.", "The search can still miss a lower structure. In 91 settled defects of a random sample, twelve further random starting structures at each charge that they held lowered the least energy at some Fermi level by over 0.1 eV in 11, in r²SCAN's first supercell. The median of those falls was 0.4 eV (17% of the gap), and the largest 1.9 eV. Counting unstable charges too, 27 of 424 states fell by over 0.1 eV. This record's search had one more round than was tested there, and how often that still misses a structure wasn't measured.", "At a charge of +1, the search's last stage replaced its earlier state, for a gain of under 0.5 eV. That earlier state could still be the lower in a larger supercell or a hybrid.", "To scale any error here, 0.1 eV is 1.5% of this crystal's gap in HSE06. The tests and other runs of ours that the methods' notes cite mostly used earlier builds of the programs."], "on r²SCAN": ["Aligned by the mean electrostatic potential, HSE06's valence-band top lies 0.74 eV below r²SCAN's, and its conduction-band bottom 0.39 eV above r²SCAN's, whose gap is 5.50 eV with the supercell's settings. Unless it is said below, a deep level stays put while those edges move, so its depth changes by that edge's shift.", "With r²SCAN, VASP also relaxed the states that are stable or nearly so in a larger supercell, of 132 atoms whose images lie 12.8 Å apart, and corrected them likewise. That changed their energies by −0.31 eV at +4, −0.12 eV at +3, −0.08 eV at +2, −0.03 eV at +1, 0.00 eV at 0 and +0.08 eV at −1. The results include those changes, while the structures and the relaxation that follows a capture are the first cell's. Any other charge takes the change of the nearest one that was repeated. Counting from the valence-band top, the first cell alone gave (+4/+3) at 1.14 eV; (+3/+2) at 1.40 eV; (+2/+1) at 4.30 eV; (+1/0) at 5.20 eV; (0/−1) at 6.11 eV. A still larger cell might move (+4/+3) by up to as much again, either way.", "At a charge of +3, with four unpaired electrons and 94% of the atoms' spin on one Mn, it has 4 O at 1.95 Å. At a charge of +2, with five unpaired electrons and 94% of the atoms' spin on one Mn, it has 2 O at 2.05 Å and 6 F at 2.26 to 2.30 Å. At a charge of +4, with three unpaired electrons and 97% of the atoms' spin on one Mn, it has 6 O at 1.94 to 1.99 Å. At a charge of +1, with four unpaired electrons and 93% of the atoms' spin on one Mn, it has 2 O at 2.10 Å and 6 F at 2.31 to 2.36 Å. At a charge of 0, with three unpaired electrons and 85% of the atoms' spin on one Mn, it has 6 O at 2.31 Å, 2 F at 2.55 Å and 6 Y at 2.71 Å.", "At a charge of +1 the defect can capture a hole from the valence-band top, which frees 4.36 eV. The atoms then move, by 1.7 amu^½ Å in mass-weighted distance, and give 0.98 eV to phonons, so the emission peaks at 3.37 eV. Of that relaxation, 0.48 eV is the correction for the cell's size, mostly for the ions' polarisation beyond it. The motion and its forces are only those within the cell. By the forces that set off that motion, the phonons' mean energy is 55 meV, and so the Huang–Rhys factor is 18. That makes the band 0.55 eV wide at half its height in the cold, and 0.62 eV at 300 K. The two states' parabolas cross 2.9 eV up, which is the classical barrier to capture without light. Any error in HSE06's gap passes into these energies. Stiff modes rule the phonons' mean energy, so the Huang–Rhys factor is a lower bound. This isn't the light of a transition within Mn's own d or f shells, which wasn't calculated. The hole is taken from its band's edge, though by this method it first traps itself in this crystal, by 0.97 eV, which would lower the zero-phonon line by as much. In our tests of an earlier version of this method in GaN, emission peaks were 0.15 to 0.9 eV too low, or 4 to 26% of its gap.", "Where Mn has a partly filled d or f shell, its levels are less sure, since r²SCAN misplaces such a shell.", "With the Fermi level less than 2.12 eV above the valence-band top its energy is below zero, so it would form until it had pushed the Fermi level back.", "At a charge of +5, where it isn't stable, the last carriers may be the band's own, which only so small a cell holds near the defect. The size correction reaches 4.4 eV in the first supercell, so the energy at a charge of +5, +4 and +3 is less sure. By this method, the last electron at a charge of −1 is bound hardly more deeply, if at all, than one that traps itself in the perfect crystal, which gains perhaps 0.66 eV with its self-interaction avoided. So it may belong or pass to the host, and that charge may not be stable. The charge +3 is stable by only 0.05 eV, which is within this method's error, so it may not be stable at all. Its structure at a charge of −1 isn't described here, and may differ by bonds that are broken or made. HSE06 often makes so wide a gap too narrow, by a few tenths of an eV or, in the widest, by over 2 eV, so levels may lie further from one edge or both than is given, and one just inside the true gap may be missed. The edges' error also passes into the formation energies of charged states, and of those with a shallow or localised carrier.", "The chemical potentials rest on energies at 0 K in r²SCAN, by our DFT code, of the elements, the host and any competing phases, each relaxed within its symmetry and searched for lower magnetic states in small cells. Those phases were picked from lists of known and predicted crystals by earlier calculations and learned potentials' estimates, so one may have been missed. Unmeasured cells that seem to be only the host with a little of the guest weren't counted."], "on HSE06": ["Our DFT code then relaxed the perfect cell and nine of the defect's structures in HSE06, on the same lattice. The perfect cell's atoms moved by up to 0.01 Å, which gained 0.02 eV, and the defect's structures were given the same moves beforehand. The valence-band top and the gap of 6.64 eV are HSE06's by our DFT code for the crystal's own cell, whose atoms were relaxed likewise, but on a k-mesh and with its symmetry kept. That hardly changed the gap.", "At each structure's end our DFT code searched for a lower electronic state, with the net spin free. The atoms were held in that search, so it can miss a state that is lower only once they have moved. For the states that count it found none more than 0.03 eV lower.", "At a charge of +5 the defect was also relaxed from the structure and spin that it has in DD-RSH-CAM, which gave no clearly lower state that it holds tightly.", "With r²SCAN, VASP also relaxed the states that are stable or nearly so in a larger supercell, of 132 atoms whose images lie 12.8 Å apart, and corrected them likewise. That changed their energies by −0.31 eV at +4, −0.12 eV at +3, −0.08 eV at +2, −0.03 eV at +1, 0.00 eV at 0 and +0.08 eV at −1. HSE06 wasn't run in that cell, and its energies at those charges are given the same changes. A still larger cell might move a level by up to as much again, either way. Any other charge takes the change of the nearest one that was repeated.", "As the Fermi level rises through the gap, the defect's charge goes from +4 to +3, then +2, then +1, then 0, then −1. (+4/+3) lies 1.09 eV above the valence-band top and 5.55 eV below the conduction-band bottom. (+3/+2) lies 1.25 eV above the valence-band top and 5.39 eV below the conduction-band bottom. (+2/+1) lies 4.60 eV above the valence-band top and 2.04 eV below the conduction-band bottom. (+1/0) lies 5.66 eV above the valence-band top and 0.98 eV below the conduction-band bottom. (0/−1) lies 6.27 eV above the valence-band top and 0.37 eV below the conduction-band bottom.", "Counting from the valence-band top, the study from r²SCAN's energies, in the same gap, has (+4/+3) at 1.33 eV; (+3/+2) at 1.44 eV; (+2/+1) at 4.36 eV; (+1/0) at 5.23 eV; (0/−1) at 6.19 eV.", "At a charge of +3, with four unpaired electrons and 89% of the atoms' spin on one Mn, it has 4 O at 1.94 Å. At a charge of +4, with three unpaired electrons and 95% of the atoms' spin on one Mn, it has 6 O at 1.93 to 1.97 Å. At a charge of +2, with five unpaired electrons and 89% of the atoms' spin on one Mn, it has 2 O at 2.06 Å and 6 F at 2.26 to 2.29 Å. At a charge of +1, with four unpaired electrons and 92% of the atoms' spin on one Mn, it has 2 O at 2.13 Å and 6 F at 2.31 to 2.36 Å. At a charge of 0, with three unpaired electrons and 88% of the atoms' spin on one Mn, it has 6 O at 2.32 Å, 2 F at 2.54 Å and 6 Y at 2.69 Å.", "The defect's own relaxation in HSE06 gained 0.62 eV at +5, 0.03 eV at +4, 0.01 eV at +3, 0.01 eV at +2, 0.01 eV at +1, 0.01 eV at 0 and 0.01 eV at −1.", "At a charge of +1 the defect can capture a hole from the valence-band top, which frees 4.60 eV. The atoms then move, by 1.8 amu^½ Å in mass-weighted distance, and give 1.19 eV to phonons, so the emission peaks at 3.40 eV. Of that relaxation, 0.52 eV is the correction for the cell's size, mostly for the ions' polarisation beyond it. The motion and its forces are only those within the cell. By the forces that set off that motion, the phonons' mean energy is 55 meV, and so the Huang–Rhys factor is 22. That makes the band 0.60 eV wide at half its height in the cold, and 0.68 eV at 300 K. The two states' parabolas cross 2.4 eV up, which is the classical barrier to capture without light. Any error in HSE06's gap passes into these energies. Stiff modes rule the phonons' mean energy, so the Huang–Rhys factor is a lower bound. This isn't the light of a transition within Mn's own d or f shells, which wasn't calculated. This hybrid's light, as it's calculated here, wasn't checked against measurement.", "Where Mn has a partly filled d or f shell, its levels are less sure, since its starting structures and spins come from semilocal functionals, and a hybrid too can misplace such a shell.", "The charge +3 is stable by only 0.08 eV, which is within this method's error, so it may not be stable at all. In the study in r²SCAN, the last electron at a charge of −1 is bound hardly more deeply, if at all, than one that traps itself in the perfect crystal, which gains perhaps 0.66 eV with its self-interaction avoided. So it may belong or pass to the host, and that charge may not be stable. HSE06 often makes so wide a gap too narrow, by a few tenths of an eV or, in the widest, by over 2 eV, so levels may lie further from one edge or both than is given, and one just inside the true gap may be missed."], "on DD-RSH-CAM": ["Our DFT code then relaxed the perfect cell and nine of the defect's structures in DD-RSH-CAM, on the same lattice. The perfect cell's atoms moved by up to 0.01 Å, which gained 0.02 eV, and the defect's structures were given the same moves beforehand. The valence-band top and the gap of 8.52 eV are DD-RSH-CAM's by our DFT code for the crystal's own cell, whose atoms were relaxed likewise, but on a k-mesh and with its symmetry kept. That hardly changed the gap. DD-RSH-CAM's share of exact exchange falls from 100% at short range to 31% at long range, which is the inverse of the crystal's electronic permittivity, and is half way between at 0.3 Å.", "At each structure's end our DFT code searched for a lower electronic state, with the net spin free. The atoms were held in that search, so it can miss a state that is lower only once they have moved. For the states that count it found none more than 0.03 eV lower.", "With r²SCAN, VASP also relaxed the states that are stable or nearly so in a larger supercell, of 132 atoms whose images lie 12.8 Å apart, and corrected them likewise. That changed their energies by −0.31 eV at +4, −0.12 eV at +3, −0.08 eV at +2, −0.03 eV at +1, 0.00 eV at 0 and +0.08 eV at −1. DD-RSH-CAM wasn't run in that cell, and its energies at those charges are given the same changes. A still larger cell might move a level by up to as much again, either way. Any other charge takes the change of the nearest one that was repeated.", "As the Fermi level rises through the gap, the defect's charge goes from +5 to +4, then +3, then +2, then +1, then −1. (+5/+4) lies 0.65 eV above the valence-band top and 7.87 eV below the conduction-band bottom. (+4/+3) lies 1.57 eV above the valence-band top and 6.95 eV below the conduction-band bottom. (+3/+2) lies 1.81 eV above the valence-band top and 6.71 eV below the conduction-band bottom. (+2/+1) lies 6.79 eV above the valence-band top and 1.74 eV below the conduction-band bottom. (+1/−1) lies 7.65 eV above the valence-band top and 0.87 eV below the conduction-band bottom. It takes more than one electron at once (negative U), and there the charge 0 lies 0.12 eV higher.", "Counting from the valence-band top, the study from r²SCAN's energies, in HSE06's gap of 6.6 eV, has (+4/+3) at 1.33 eV; (+3/+2) at 1.44 eV; (+2/+1) at 4.36 eV; (+1/0) at 5.23 eV; (0/−1) at 6.19 eV. That puts (+4/+3) 5.31 eV, (+3/+2) 5.20 eV, (+2/+1) 2.28 eV, (+1/0) 1.41 eV and (0/−1) 0.45 eV below HSE06's conduction-band bottom.", "At a charge of +3, with four unpaired electrons and 93% of the atoms' spin on one Mn, it has 4 O at 1.93 Å. At a charge of +4, with three unpaired electrons and 91% of the atoms' spin on one Mn, it has 6 O at 1.92 to 1.94 Å. At a charge of +2, with five unpaired electrons and 91% of the atoms' spin on one Mn, it has 2 O at 2.06 Å and 6 F at 2.24 to 2.27 Å. At a charge of +5, with two unpaired electrons and 72% of the atoms' spin on one Mn, it has 6 O at 1.83 to 2.04 Å. At a charge of +1, with four unpaired electrons and 92% of the atoms' spin on one Mn, it has 2 O at 2.17 Å and 6 F at 2.29 to 2.32 Å.", "The defect's own relaxation in DD-RSH-CAM gained 1.59 eV at +5, 0.12 eV at +4, 0.06 eV at +3, 0.03 eV at +2, 0.04 eV at +1, 0.01 eV at 0 and 0.02 eV at −1.", "At a charge of +3 the defect can capture an electron from the conduction-band bottom, which frees 6.71 eV. The atoms then rearrange, by 29.4 amu^½ Å in mass-weighted distance, and give 3.17 eV to phonons, so the emission peaks at 3.54 eV. Of that relaxation, 0.46 eV is the correction for the cell's size, mostly for the ions' polarisation beyond it. The motion and its forces are only those within the cell. An atom moves by 1.5 Å or more, even to the nearest copy of the final structure. Any error in DD-RSH-CAM's gap passes into these energies. So this capture's relaxation probably includes a step from one well to another, which one pair of parabolas doesn't describe, and no phonon energy, Huang–Rhys factor, barrier or width is given. This isn't the light of a transition within Mn's own d or f shells, which wasn't calculated. This hybrid's light, as it's calculated here, wasn't checked against measurement.", "Where Mn has a partly filled d or f shell, its levels are less sure, since its starting structures and spins come from semilocal functionals, and a hybrid too can misplace such a shell. At a charge of +5 the correction for the cell's size is 4.1 eV. It takes the charge as a point, and hasn't been tested here at so high a charge, so what rests on that state is less sure than usual.", "In the study in r²SCAN, the last hole at a charge of +5 is bound hardly more deeply, if at all, than one that traps itself in the perfect crystal, which gains 0.97 eV with its self-interaction avoided. So it may belong or pass to the host, and that charge may not be stable. In our tests on oxides of Zn, Cd or main-group metals, DD-RSH-CAM's gap was usually wider than the measured one, in nine of them by 0.7 eV on average. So this gap may be too wide, and levels may lie nearer one edge or both than is given.", "The search can miss holes that are trapped on separate anions, and the hybrid was given a further start for them only where its notes say so, on one choice of atoms. So a state with several holes may lie lower than any here, by some tenths of an eV or more, which would move or add levels on the valence band's side."]}, "run_times": ["HSE06 single point, with a search for lower states, in our DFT code, 2 runs (66 to 67 atoms): 234 to 251 s each on 8 vCPUs (AMD EPYC).", "HSE06 relaxation, with a search for lower states, in our DFT code, 11 runs (66 to 67 atoms): 174 to 3,251 s each on 8 vCPUs (AMD EPYC, Intel Xeon).", "HSE06 band edges of the host in our DFT code (6 atoms): 12 s on 16 vCPUs (AMD EPYC).", "HSE06 relaxation of the host's own cell in our DFT code (6 atoms): 43 s on 8 vCPUs (AMD EPYC).", "HSE06 band edges of the host in our DFT code (6 atoms): 22 s on 8 vCPUs (AMD EPYC).", "DD-RSH-CAM single point, with a search for lower states, in our DFT code, 2 runs (66 to 67 atoms): 385 to 415 s each on 8 vCPUs (AMD EPYC).", "DD-RSH-CAM relaxation, with a search for lower states, in our DFT code, 12 runs (66 to 67 atoms): 368 to 4,485 s each on 8 vCPUs (AMD EPYC, Intel Xeon).", "DD-RSH-CAM band edges of the host in our DFT code (6 atoms): 27 s on 16 vCPUs (AMD EPYC).", "DD-RSH-CAM relaxation of the host's own cell in our DFT code (6 atoms): 59 s on 8 vCPUs (AMD EPYC).", "DD-RSH-CAM band edges of the host in our DFT code (6 atoms): 104 s on 8 vCPUs (Intel Xeon).", "HSE06 single point of a reference in our DFT code (29 atoms): 1,838 s on 8 vCPUs (AMD EPYC).", "r²SCAN single point, with a search for lower states, in our DFT code, 7 runs (66 to 67 atoms): 31 to 243 s each on 8 vCPUs (AMD EPYC, Intel Xeon).", "r²SCAN single point of a reference in our DFT code (29 atoms): 115 s on 8 vCPUs (AMD EPYC)."]}